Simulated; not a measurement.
{"formula": "Hf3N", "space_group": "R-3c", "property": "relaxed structure and formation energy", "method": {"name": "r²SCAN", "program": "dft", "known_error": "On compounds other than oxides and halides in our tests, it missed measured formation enthalpies by 0.06 eV per atom and volumes by 1.6% on average. Its competing phases and elements may have used one too. Put on one zero, their energies agreed within 0.13 meV per atom in nine of ten, but about one magnetic run in fifty ended in another state."}, "notes": ["A learned potential took the relaxation's first steps, and DFT finished it. No distortion of lower symmetry was looked for, except any that an order of spins or orbitals brings, so the crystal may be unstable against one.", "The values with spin–orbit coupling rest on a further run, with no atom moved. All the others leave it out.", "The hull is built from a list of measured and predicted phases of these elements, in the same method. Most of those were relaxed by a learned potential and then loosely by DFT, which in a few left the potential's cell as it was.", "In our tests the cohesive energies of 22 transition metals missed by 0.4 eV per atom on average, and a compound carries its elements' errors in proportion.", "The states at the Fermi level are averaged over about 0.1 eV.", "The formation energy is relative to hcp Hf and N₂ molecules."], "structure": {"cell": {"a": 5.561, "c": 15.535}, "sites": [["Hf", "18e", 0.3451, 0, 0.25], ["N", "6b", 0, 0, 0]], "relaxed_in": "r²SCAN", "before_relaxation": {"source": "a calculated one, made by putting other elements into a structure from the Materials Project or the Crystallography Open Database and relaxing it with the learned potential PET-OMat", "space_group": "R-3c", "cell": {"a": 5.586, "c": 15.5}, "sites": [["Hf", "18e", 0.3468, 0, 0.25], ["N", "6b", 0, 0, 0]]}}, "values": {"formation_energy_eV_per_atom": -1.028, "energy_above_hull_meV_per_atom": 23, "cohesive_energy_eV_per_atom": 7.0, "band_gap_eV": 0.0, "states_at_fermi_level_per_eV_per_atom": 0.66, "unenhanced_sommerfeld_coefficient_mJ_per_K2_per_mol_of_atoms": 1.55, "density_g_per_cm3": 13.16, "volume_Å3_per_atom": 17.34, "magnetic_order": "none", "formation_energy_with_spin_orbit_eV_per_atom": -1.03, "band_gap_with_spin_orbit_eV": 0.0, "states_at_fermi_level_with_spin_orbit_per_eV_per_atom": 0.67, "dimensions_of_bonding": 3, "is_polar": false, "nearest_neighbours_Å": {"Hf–N": 2.23}, "neighbours": {"Hf": "2 N at 2.23 Å (135° apart) and 12 Hf at 3.16 to 3.32 Å", "N": "6 Hf at 2.23 Å [NHf₆ octahedron]"}, "lowest_mixture_of_other_formulas": [{"formula": "Hf2N", "space_group": "Pnnm", "share_of_atoms": 0.562, "formation_energy_eV_per_atom": -1.355, "structure_is_from": "OQMD"}, {"formula": "Hf6N", "space_group": "P-31c", "share_of_atoms": 0.438, "formation_energy_eV_per_atom": -0.611, "structure_is_from": "OQMD"}], "energy_above_that_mixture_meV_per_atom": 1}, "notes_on_the_results": {"notes": ["The crystal lies 23 meV per atom above another structure of this formula, one from Alexandria in space group P6_322. That structure has a formation energy of −1.051 eV per atom and 17.4 Å³ per atom, and is listed with 8 atoms in its primitive cell. On its own mesh of k-points, that structure's gap is zero in r²SCAN.", "No lower state came from starting with parallel or opposed spins."]}, "run_times": {"relaxation_and_ground_state": ["r²SCAN single point, 11 runs (8 atoms): from 7 s (320 k-points, light settings) to 43 s (245 k-points, spin-polarised, light settings) on 4 vCPUs (AMD EPYC), summing to 3.1 min.", "r²SCAN single point, 2 runs (16 atoms, spin-polarised, light settings): 11 s (200 k-points) and 17 s (160 k-points) on 16 vCPUs (AMD EPYC).", "r²SCAN relaxation (8 atoms, 320 k-points, 5 steps): 11 s on 16 vCPUs (AMD EPYC).", "r²SCAN single point with band energies (8 atoms, 7×7×7 k-mesh, bands at 189 k-points): 13 s on 16 vCPUs (AMD EPYC).", "r²SCAN single point with density of states (8 atoms, 196 k-points, 1,568-point k-mesh for the density of states): 23 s on 4 vCPUs (AMD EPYC).", "r²SCAN+SOC single point with density of states (8 atoms, 196 k-points, 1,568-point k-mesh for the density of states): 25 s on 16 vCPUs (AMD EPYC).", "Together these used 35 vCPU-minutes."]}}